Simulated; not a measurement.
{"formula": "CaYbInSe4", "space_group": "Pnma", "property": "magnetic ground state among collinear orders", "method": {"name": "r²SCAN+rVV10", "program": "dft", "known_error": "On compounds of Ce, Yb and the actinides in our tests, it told rightly whether a magnet has a net moment or is an antiferromagnet in 29 of 41, and gave moments to 30 of 43 that have no magnetic order. Its competing phases and elements may have used any of our builds. Put on one zero, their energies agreed within 0.13 meV per atom in nine of ten, but about one magnetic run in fifty ended in another state."}, "notes": ["The moments are spins alone, and a site's is that within a sphere whose radius is about 0.4 of its atom's shortest bond.", "The values with spin–orbit coupling rest on a further run, with no atom moved and the spins started along c. All the others leave it out.", "r²SCAN binds trivalent Yb too weakly, by about 0.6 eV for each Yb atom beyond its usual error, and divalent YbCl₂ by 0.4, in our tests against measurement. It also puts Yb's filled 4f levels too high, which narrows the gap of a compound of divalent Yb or closes it.", "The ground state's band edges weren't searched for again with spin–orbit coupling, so its gap with that may be too wide. The ground state's two gaps alone don't show whether spin–orbit coupling has inverted the bands.", "Beside the open 4f shell of trivalent Ce, Eu or Yb, the gap in r²SCAN+rVV10 usually opens at the 4f levels, and was 4 to 8 times too narrow in our tests on five oxides."], "caution": "Some of these results are doubtful; see the notes after them.", "values": {"magnetic_order": "antiferromagnetic", "kind_of_order_is_decided_in_this_method": true, "net_moment_μB_per_formula_unit": 0.0, "site_moments_μB": {"Yb": [0.68, -0.68]}, "with_spin_orbit": {"sizes_of_spin_moments_μB": {"Yb": 0.6}}, "without_it_on_the_same_k_points": {"sizes_of_spin_moments_μB": {"Yb": 0.68}}, "list_of_orders": [{"order": "the ground state's order (spins opposed in half of the Yb–Yb pairs at 4.14 Å, all at 6.86 Å and half at 7.89 Å)", "energy_meV_per_magnetic_atom": -6.7}, {"order": "spins opposed in half of the Yb–Yb pairs at 4.14 Å, none at 6.86 Å and all at 7.89 Å", "energy_meV_per_magnetic_atom": -6.3}, {"order": "spins opposed in none of the Yb–Yb pairs at 4.14 Å, none at 6.86 Å and all at 7.89 Å", "energy_meV_per_magnetic_atom": -5.5}, {"order": "spins opposed in none of the Yb–Yb pairs at 4.14 Å, all at 6.86 Å and half at 7.89 Å", "energy_meV_per_magnetic_atom": -4.1}, {"order": "spins opposed in all of the Yb–Yb pairs at 4.14 Å, none at 6.86 Å and all at 7.89 Å", "energy_meV_per_magnetic_atom": -1.3}, {"order": "parallel spins", "energy_meV_per_magnetic_atom": 0}]}, "structure": {"cell": {"a": 14.218, "b": 8.276, "c": 6.855}, "sites": [["Ca", "4c", 0.2325, 0.25, 0.4937], ["Yb", "4a", 0, 0, 0], ["In", "4c", 0.4091, 0.25, 0.9091], ["Se", "4c", 0.0742, 0.25, 0.7621], ["Se", "4c", 0.413, 0.25, 0.2805], ["Se", "8d", 0.1656, 0.5056, 0.232]], "relaxed_in": "r²SCAN+rVV10", "starting_structure": "a calculated one from the Materials Project"}, "ground_state": {"method": "r²SCAN+rVV10", "program": "dft", "energy_above_hull_meV_per_atom": 43}, "notes_on_the_results": {"notes": ["By their coarse meshes of k-points, the list's energies can be several meV off.", "Spins are opposed in half of the Yb–Yb pairs at 4.14 Å.", "This is the lowest state found from 13 collinear starts. The list's distances and energies, per Yb, are from rougher runs with fewer k-points, on the structure relaxed from parallel spins. With the full k-points, and relaxed only where that promised a gain, this state lies 6.0 meV per Yb below parallel spins. Relaxing this order promised next to no gain, so its structure is the one to which the parallel start relaxed. The list leaves out further states, from −3.9 up."]}}